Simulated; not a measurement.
{"formula": "Hf3Cu4Ga4", "space_group": "Immm", "property": "electric field gradients and quadrupole couplings", "method": {"name": "r²SCAN", "program": "dft", "known_error": "In our tests on 74 crystals, 83 quadrupole couplings of various elements lay typically 10% from the measured ones, and within 25% four times in five, though small ones can be far off."}, "notes": ["The gradients are for atoms at rest. Vzz is the tensor's principal value of largest size. A coupling is the size of eQVzz/h, for the isotope's tabulated quadrupole moment Q (Stone, IAEA, INDC(NDS)-0833, 2021). A site's number counts its element's sites in the structure's order.", "Spin–orbit coupling is left out, which can move the gradients at and beside Hf. In our tests it moved some heavy elements' by next to nothing, and Bi's in Bi₂Se₃ by over half."], "caution": "Some of these results are doubtful; see the notes after them.", "structure": {"cell": {"a": 4.017, "b": 6.397, "c": 13.206}, "sites": [["Hf", "2a", 0, 0, 0], ["Hf", "4j", 0.5, 0, 0.3755], ["Cu", "8l", 0, 0.3046, 0.3259], ["Ga", "4h", 0, 0.1975, 0.5], ["Ga", "4i", 0, 0, 0.2145]], "relaxed_in": "r²SCAN", "starting_structure": "a calculated one from the Alexandria database"}, "values": {"sites": {"Hf1": {"Vzz_1e21_V_per_m2": -10.3, "asymmetry": 0.45, "isotope": "177Hf", "quadrupole_coupling_size_MHz": 836, "highest_NQR_line_MHz": 175}, "Hf2": {"Vzz_1e21_V_per_m2": -11.0, "asymmetry": 0.86, "isotope": "177Hf", "quadrupole_coupling_size_MHz": 894, "highest_NQR_line_MHz": 176}, "Cu": {"Vzz_1e21_V_per_m2": -1.92, "asymmetry": 0.09, "Vzz_axis": "at 50° to its shortest bond (to Ga)", "isotope": "63Cu", "quadrupole_coupling_size_MHz": 10.2, "highest_NQR_line_MHz": 5.11}, "Ga1": {"Vzz_1e21_V_per_m2": 2.74, "asymmetry": 0.74, "isotope": "69Ga", "quadrupole_coupling_size_MHz": 11.3, "highest_NQR_line_MHz": 6.16}, "Ga2": {"Vzz_1e21_V_per_m2": 4.19, "asymmetry": 0.69, "isotope": "69Ga", "quadrupole_coupling_size_MHz": 17.3, "highest_NQR_line_MHz": 9.31}}}, "ground_state": {"method": "r²SCAN", "program": "dft", "energy_above_hull_meV_per_atom": 3, "magnetic_order": "none"}, "notes_on_the_results": {"notes": ["Among the atoms of Cu, Vzz lies along 2 different directions.", "By Löwdin's projections, Cu's d orbitals hold 9.67 electrons, and dxy + dx²−y² − (dxz + dyz)/2 − dz² is +0.02, with z along the axis of Vzz. These counts move charge from anions to cations, so they compare only between sites with like neighbours, and to about 0.03 electron. A positive imbalance makes Vzz more positive, but uneven p orbitals, which aren't counted, often outweigh it.", "At Hf1, Hf2, Ga1 and Ga2, a coarser mesh of k-points may change the gradient by up to a quarter, or by 0.04 × 10²¹ V/m² where it is small.", "Where the asymmetry is near 1, Vzz's sign and axis say little."]}, "run_times": {"this_property": ["r²SCAN single point with electric field gradients (11 atoms, 1,080 k-points): 14 s on 16 vCPUs (AMD EPYC).", "r²SCAN single point with electric field gradients (11 atoms, 540 k-points): 42 s on 4 vCPUs (AMD EPYC).", "r²SCAN single point (11 atoms, 540 k-points): 58 s on 4 vCPUs (AMD EPYC).", "Together these used 10 vCPU-minutes."]}}